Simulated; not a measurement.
{"formula": "MgCdTe2", "space_group": "I-42d", "property": "point defect", "of": {"defect": "Cd on Mg's site"}, "method": {"name": "r²SCAN+rVV10 supercell at one k-point, searched from several starting structures in PBEsol, corrected for its size, and set against HSE06's band edges", "program": "VASP 6.6.1, with our DFT code for the band edges and the permittivity, and pydefect 0.10.1 for the correction", "known_error": "This sort of defect wasn't checked systematically, but donors' levels deeper than 0.1 eV were 0.4 eV from measured ones on average, and anion vacancies' 0.6 eV; formation energies were 0.5 eV off for Schottky and Frenkel pairs, nearly all in halides, and a like calculation of neutral oxygen vacancies was 0.8 eV off."}, "notes": ["Charges from +2 to −2 were calculated, in a supercell of 48 atoms whose images lie 12.1 Å apart. There, at one mean-value k-point, away from Γ, VASP relaxed 14 defect structures with PBEsol, and then, with r²SCAN+rVV10, the best at each charge that the defect held. A relaxation stops, often at its first step in the second functional, once it is predicted to gain under 4 meV more in the first or 8 meV in the second, and that gain is counted. One that runs out of steps may have up to 50 meV left. The size correction (after Kumagai and Oba) uses a static permittivity of 8.6 to 8.7 by axis.", "The remaining notes are on the crystal's structure and ground state.", "The gap in r²SCAN+rVV10 is typically 20 to 30% too narrow, by our tests.", "With spin–orbit coupling a gap in r²SCAN+rVV10 is usually too narrow, so it needn't be nearer the real one than the gap without."], "caution": "Some of these results are doubtful; see the notes after them.", "structure": {"cell": {"a": 6.471, "c": 12.977}, "sites": [["Mg", "4a", 0, 0, 0], ["Cd", "4b", 0, 0, 0.5], ["Te", "8d", 0.2441, 0.25, 0.125]], "relaxed_in": "r²SCAN+rVV10", "starting_structure": "a calculated one from the Materials Project"}, "values": {"host_band_gap_eV": 2.45, "stable_charges": [0], "transition_levels": [], "formation_energy_with_fermi_level_at_valence_band_top_eV": {"+2": 0.65, "+1": 0.32, "0": 0.0}, "formation_energy_with_fermi_level_in_mid_gap_eV": 0.0, "growth_for_these_energies": {"favours_the_defect": "most", "chemical_potentials_from_elements_at_0_K_eV": {"Cd": 0.0, "Mg": -1.02}, "in_equilibrium_with": ["solid CdTe from the Materials Project"]}}, "ground_state": {"method": "r²SCAN+rVV10", "program": "our DFT code", "energy_above_hull_meV_per_atom": 3, "magnetic_order": "none"}, "notes_on_the_results": {"notes": ["Aligned by the mean electrostatic potential, HSE06's valence-band top lies 0.25 eV below r²SCAN+rVV10's, and its conduction-band bottom 0.09 eV above r²SCAN+rVV10's, whose gap is 2.11 eV with the supercell's settings. These values leave out spin–orbit coupling, which narrows the ground state's gap by 0.26 eV. Unless it is said below, a deep level stays put while those edges move, so its depth changes by that edge's shift.", "The defect is neutral at every Fermi level, with no level in the gap. No positive state was found to be stable in the gap (though the crossing (+1/0) lies only 0.32 eV inside the valence band).", "At a charge of 0, it has 4 Te at 2.80 Å, where Mg had 4 Te at 2.78 Å.", "At a charge of +2 it or the atoms near it can rearrange, but the best such structure that was found misses being stable by 0.65 eV where it comes nearest: it has 4 Te at 2.72 to 2.95 Å, where Mg had 4 Te at 2.78 Å, and lies 0.7 Å off the site, and 2 Te atoms have moved 0.9 Å off their sites.", "These energies put the crystal 3 meV per atom above its competing phases of other formulas, which is within the functional's error, so it is taken as level with them, which narrows the chemical potentials' range or fixes them.", "At a charge of +1, where it isn't stable, the last carriers may be the band's own, which only so small a cell holds near the defect. An electron that might trap itself beside it wasn't sought. Only the nearest neighbours are listed, so longer bonds may be left out. HSE06 often makes so wide a gap too narrow, by a few tenths of an eV or, in the widest, by over 2 eV, so levels may lie further from one edge or both than is given, and one just inside the true gap may be missed. The edges' error also passes into the formation energies of charged states, and of those with a shallow or localised carrier."]}, "run_times": {"this_property": ["Our DFT code, r²SCAN single point, 2 runs (8 atoms): 8 s (32 k-points) and 11 s (147 k-points) on 4 vCPUs (AMD EPYC).", "Our DFT code, r²SCAN single point with band energies, 3 runs (8 atoms): from 6 s (32 k-points, bands at 3 k-points) to 11 s (32 k-points, bands at 39 k-points) on 4 vCPUs (AMD EPYC), summing to 27 s.", "Our DFT code, HSE06 single point (8 atoms, 32 k-points): 25 s on 16 vCPUs (AMD EPYC).", "Our DFT code, r²SCAN DFPT Γ-point phonons, permittivity and Born charges with their ground state (8 atoms, 75 k-points, further k-points of its own for the field's response): 50 s on 16 vCPUs (AMD EPYC).", "pydefect, finite-size charge corrections, 14 runs: 2 to 3 s each on 4 vCPUs, summing to 30 s.", "Its runs, timed or not, include those on the perfect crystal, and any on an element, but not those behind its hull of competing phases."]}}